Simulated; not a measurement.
{"guest": "Cu", "face": "Ru(10-10)", "about": "Cu in place of Ru, from the face inwards. That bears on whether it gathers at the face of a growing film of Ru, or is buried in it.", "method": "Plane-wave PAW DFT in VASP 6.6.1, with its usual datasets at 450 eV. rev-vdW-DF2 made the structures, from the proposals of the learned potential PET-MAD. RPBE, BEEF-vdW and r²SCAN+rVV10 are single points on those, with all lengths scaled to each one's own lattice. The face is an ideal one, in a small cell with no other defect, and energies are electronic unless they say otherwise. The slab is Ru60, 10.0 Å thick with its lowest 18 atoms held, in a cell of 0.69 nm² by 23.7 Å. Its k-mesh is 3×3 for structures and 4×4 shifted for energies, which are extrapolated from a Gaussian smearing of 0.2 eV, and have a dipole correction. The slab's runs have no spin, and each state was tested for a magnet from one start in rev-vdW-DF2. Against rev-vdW-DF2's, lengths are +0.9% in RPBE, +0.8% in BEEF-vdW, -0.3% in r²SCAN+rVV10. The guest is counted from solid Cu, and the atom that it replaces from solid Ru.", "search": "One Ru atom was replaced in each of 4 of its planes. At each site, PET-MAD relaxed 32 starts up to 1.5 Å off the site, and DFT the lowest one or two that stayed within 2.4 Å of it and left the other atoms on theirs. Any structure in which whole planes of the film had slid was set aside, even if lower, since these values are for the unfaulted film. The guest may be lower between the atoms, on top of the face, or where a neighbour has filled the site, none of which is sought here, and nor is any barrier.", "known_errors": ["Our check against measurements, mostly quoted ones, had only lone atoms in pure metals, with no halogen and only two on a lattice site. It added the interstitials' zero-point energies. For the deepest H's energy against the enthalpy of solution in the bulk, in 14 cases (H), rev-vdW-DF2 was off by a mean 0.11 eV (24% of their mean size), and by 21% in the changes between them, which met our mark. The first figure is 42% in RPBE, 52% in BEEF-vdW and 23% in r²SCAN+rVV10. For the face's state against the deepest, beside the enthalpy of segregation, in 15 cases (C, S, Si and H), rev-vdW-DF2 was off by a mean 0.29 eV (23% of their mean size), and by 56% in the changes between them, which missed our mark. The first figure is 25% in RPBE, 25% in BEEF-vdW and 30% in r²SCAN+rVV10. Those on a lattice site were off by 0.70 eV (50%) and 0.75 eV (79%), against measurements that we had marked beforehand as weak.", "In random samples, the differences between a case's states and tops moved by a mean 0.01 eV (1% of their mean size) and at most 0.10 eV, in 174 cases, with two more k-points each way in rev-vdW-DF2. Lone atoms' formation energies then moved by a mean 0.01 eV (1% of their mean size) and at most 0.14 eV, in 171 cases. The Bader charges' grid wasn't tested.", "Our DFT code, a second code with its own datasets, differed on the energies between states and tops by a mean 0.02 eV (1% of their mean size) and at most 0.14 eV, in 122 cases, and in r²SCAN+rVV10 by a mean 0.02 eV (1% of their mean size) and at most 0.15 eV, in 122 cases. It didn't repeat the formation energies.", "On lattice sites, a larger slab moved those differences in rev-vdW-DF2 by a mean 0.11 eV (13% of their mean size) and at most 0.53 eV, in 18 cases, and the formation energies by a mean 0.09 eV (5% of their mean size) and at most 0.59 eV, in 20 cases.", "Between the atoms, a larger slab moved those differences in rev-vdW-DF2 by a mean 0.08 eV (4% of their mean size) and at most 0.37 eV, in 9 cases, and the formation energies by a mean 0.05 eV (4% of their mean size) and at most 0.20 eV, in 9 cases.", "With three times the starts, on the same potential, 1 of 119 states and 1 of 15 tops were new or over 0.05 eV lower."], "sites": [{"site_under_the_outermost_atoms_Å": 0.0, "the_guest_lies": "in the site", "formation_energy_eV": {"rev-vdW-DF2": -0.25, "RPBE": -0.21, "BEEF-vdW": -0.23, "r²SCAN+rVV10": -0.22, "range": "0.04 eV, 18% of their mean size", "signs": "agree"}, "energy_over_that_at_4.6_Å_eV": {"rev-vdW-DF2": -1.1, "RPBE": -1.0, "BEEF-vdW": -1.05, "r²SCAN+rVV10": -1.07, "range": "0.10 eV, 9% of their mean size", "signs": "agree"}, "in_rev-vdW-DF2": {"move_off_the_site_Å": 0.02, "height_over_the_clean_face's_outermost_atoms_Å": 0.02, "nearest_neighbours_Å": {"Ru": [2.62, 2.62, 2.62, 2.62, 2.66, 2.66, 2.73, 2.73]}, "bader_charge_e": 0.02, "largest_move_of_a_film_atom_Å": 0.04, "it_and_its_neighbours_Å": "Cu 0.00 0.00 0.02; Ru 1.34 2.13 -0.68; Ru 1.34 -2.13 -0.69; Ru -1.34 2.13 -0.68; Ru -1.34 -2.13 -0.68; Ru 1.35 0.00 -2.27; Ru -1.35 0.00 -2.27; Ru 2.73 0.00 -0.02; Ru -2.73 0.00 -0.02"}}, {"site_under_the_outermost_atoms_Å": 0.7, "the_guest_lies": "in the site", "formation_energy_eV": {"rev-vdW-DF2": 0.23, "RPBE": 0.22, "BEEF-vdW": 0.2, "r²SCAN+rVV10": 0.25, "range": "0.05 eV, 22% of their mean size", "signs": "agree"}, "energy_over_that_at_4.6_Å_eV": {"rev-vdW-DF2": -0.62, "RPBE": -0.58, "BEEF-vdW": -0.62, "r²SCAN+rVV10": -0.6, "range": "0.04 eV, 7% of their mean size", "signs": "agree"}, "in_rev-vdW-DF2": {"move_off_the_site_Å": 0.07, "height_over_the_clean_face's_outermost_atoms_Å": -0.61, "nearest_neighbours_Å": {"Ru": [2.63, 2.63, 2.63, 2.63, 2.66, 2.66, 2.71, 2.71, 2.76, 2.76]}, "bader_charge_e": 0.02, "largest_move_of_a_film_atom_Å": 0.04, "it_and_its_neighbours_Å": "Cu 0.00 0.00 -0.61; Ru 1.38 -2.16 -0.02; Ru -1.38 -2.16 -0.02; Ru -1.38 2.16 -0.02; Ru 1.38 2.16 -0.02; Ru 0.00 2.13 -2.21; Ru 0.00 -2.13 -2.21; Ru -2.71 0.00 -0.70; Ru 2.71 0.00 -0.69; Ru 1.36 0.00 -3.02; Ru -1.36 0.00 -3.02"}}, {"site_under_the_outermost_atoms_Å": 3.0, "the_guest_lies": "in the site", "formation_energy_eV": {"rev-vdW-DF2": 0.98, "RPBE": 0.92, "BEEF-vdW": 0.93, "r²SCAN+rVV10": 0.98, "range": "0.06 eV, 6% of their mean size", "signs": "agree"}, "energy_over_that_at_4.6_Å_eV": {"rev-vdW-DF2": 0.13, "RPBE": 0.13, "BEEF-vdW": 0.12, "r²SCAN+rVV10": 0.13, "range": "0.01 eV, 8% of their mean size", "signs": "agree"}, "in_rev-vdW-DF2": {"move_off_the_site_Å": 0.04, "height_over_the_clean_face's_outermost_atoms_Å": -3.04, "nearest_neighbours_Å": {"Ru": [2.65, 2.65, 2.66, 2.66, 2.66, 2.66, 2.7, 2.7, 2.71, 2.71, 2.73, 2.73]}, "bader_charge_e": 0.09, "largest_move_of_a_film_atom_Å": 0.03, "it_and_its_neighbours_Å": "Cu 0.00 0.00 -3.04; Ru 0.00 2.15 -4.59; Ru 0.00 -2.15 -4.59; Ru -1.35 -2.15 -2.25; Ru 1.35 -2.15 -2.25; Ru -1.35 2.15 -2.25; Ru 1.35 2.15 -2.25; Ru -1.36 0.00 -5.37; Ru 1.36 0.00 -5.37; Ru 1.34 0.00 -0.68; Ru -1.35 0.00 -0.68; Ru 2.73 0.00 -3.01; Ru -2.73 0.00 -3.01"}}, {"site_under_the_outermost_atoms_Å": 4.6, "the_guest_lies": "in the site", "formation_energy_eV": {"rev-vdW-DF2": 0.85, "RPBE": 0.8, "BEEF-vdW": 0.81, "r²SCAN+rVV10": 0.85, "range": "0.05 eV, 6% of their mean size", "signs": "agree"}, "in_rev-vdW-DF2": {"move_off_the_site_Å": 0.02, "height_over_the_clean_face's_outermost_atoms_Å": -4.61, "nearest_neighbours_Å": {"Ru": [2.65, 2.65, 2.65, 2.65, 2.68, 2.68, 2.71, 2.71, 2.72, 2.72, 2.73, 2.73]}, "bader_charge_e": 0.06, "largest_move_of_a_film_atom_Å": 0.04, "it_and_its_neighbours_Å": "Cu 0.00 0.00 -4.61; Ru 1.35 2.16 -5.36; Ru -1.35 2.16 -5.36; Ru 1.35 -2.16 -5.36; Ru -1.35 -2.16 -5.36; Ru 0.00 -2.15 -3.02; Ru 0.00 2.15 -3.02; Ru 1.35 0.00 -6.96; Ru -1.35 0.00 -6.96; Ru -1.36 0.00 -2.25; Ru 1.36 0.00 -2.25; Ru 2.73 0.00 -4.60; Ru -2.73 0.00 -4.60"}}], "run_times": ["rev-vdW-DF2 single points on a crystal at several volumes in VASP, 2 runs (1 to 2 atoms): 370 to 406 s each on 16 vCPUs (AMD EPYC).", "RPBE single points on a crystal at several volumes in VASP, 2 runs (1 to 2 atoms): 24 to 45 s each on 16 vCPUs (AMD EPYC).", "BEEF-vdW single points on a crystal at several volumes in VASP, 2 runs (1 to 2 atoms): 333 to 384 s each on 16 vCPUs (AMD EPYC).", "r²SCAN+rVV10 single points on a crystal at several volumes in VASP, 2 runs (1 to 2 atoms): 81 to 132 s each on 16 vCPUs (AMD EPYC).", "a search with the learned potential PET-MAD, 5 runs (60 atoms): 30 to 59 s each on 16 vCPUs (AMD EPYC).", "rev-vdW-DF2 relaxation of a slab in VASP, with the learned potential PET-MAD choosing the steps, 6 runs (60 atoms): 1,348 to 1,773 s each on 16 vCPUs (AMD EPYC, Intel Xeon).", "rev-vdW-DF2 single point on a slab in VASP, with Bader's charges by critic2, 5 runs (60 atoms): 858 to 1,452 s each on 16 vCPUs (AMD EPYC, Intel Xeon).", "RPBE, BEEF-vdW and r²SCAN+rVV10 single points on a slab in VASP, 5 runs (60 atoms): 2,669 to 5,638 s each on 16 vCPUs (AMD EPYC, Intel Xeon).", "rev-vdW-DF2 test for spin in VASP, 5 runs (60 atoms): 1,815 to 2,854 s each on 16 vCPUs (AMD EPYC, Intel Xeon)."]}